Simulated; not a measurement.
{"formula": "Ba3InGa4", "space_group": "C2/m", "property": "Bader charges", "method": {"name": "r²SCAN, with Bader's analysis of the density", "program": "our DFT code", "known_error": "In our tests on over 100 crystals, our DFT code's and VASP's mean charges of an element differed by 0.01 e in the median, and by about 0.3 e at most, in perchlorates, where our DFT code's match a calculation with all the electrons."}, "notes": ["Sites are numbered by element in the order of the structure's list, and are given only where an element's atoms differ by 0.05 e or more.", "A Bader charge is not an oxidation state: in a salt it's usually smaller, and in an alloy it also counts how the atoms share the space.", "Our own script averages the atoms' charges, and gives any maximum of the density on a bond between two like atoms of a non-metal or metalloid to those atoms.", "Electrons between the atoms, as in an electride, count as an atom's unless the density has a maximum there."], "values": {"mean_charges_e": {"Ba": 1.16, "In": -1.06, "Ga": -0.61}, "charges_of_unlike_sites_e": {"Ga1": -0.56, "Ga2": -0.65}, "mean_basin_volumes_Å3": {"Ba": 30.6, "In": 45.8, "Ga": 28.2}}, "structure": {"cell": {"a": 19.16, "b": 4.201, "c": 6.267, "beta": 97.16}, "sites": [["Ba", "2a", 0, 0, 0], ["Ba", "4i", 0.153, 0, 0.5748], ["In", "2d", 0, 0.5, 0.5], ["Ga", "4i", 0.2325, 0, 0.1301], ["Ga", "4i", 0.3486, 0, 0.9274]], "relaxed_in": "r²SCAN", "starting_structure": "a calculated one from the Alexandria database"}, "ground_state": {"method": "r²SCAN", "program": "our DFT code", "energy_above_hull_meV_per_atom": 103, "magnetic_order": "none"}, "run_times": {"this_property": ["Our DFT code, r²SCAN single point with Bader charges (8 atoms, 384 k-points): 17 s on 16 vCPUs (Intel Xeon)."]}}